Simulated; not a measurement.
{"formula": "PdGeSe", "space_group": "Pca2_1", "property": "band gap", "method": {"name": "HSE06, without phonons or spin–orbit coupling", "program": "dft", "known_error": "In our tests HSE06 closed several narrow gaps, of up to 0.3 eV, and an optical one of 0.75 eV. A zero can also be false where the real crystal has a lower symmetry."}, "notes": ["The calculation keeps the crystal's symmetry, so it could miss a gap that needs orbitals or charges to order, or atoms to pair."], "caution": "The crystal's structure or ground state is in some doubt; see the notes after the results.", "values": {"band_gap_eV": 0.0}, "structure": {"cell": {"a": 6.067, "b": 6.141, "c": 6.035}, "sites": [["Pd", "4a", 0.0099, 0.2407, 0], ["Ge", "4a", 0.1146, 0.1265, 0.3819], ["Se", "4a", 0.1183, 0.638, 0.1127]], "relaxed_in": "r²SCAN", "starting_structure": "a calculated one, made by putting other elements into a structure from the Materials Project or the Crystallography Open Database and relaxing it with the learned potential PET-OMat"}, "ground_state": {"method": "r²SCAN", "program": "dft", "energy_above_hull_meV_per_atom": 5, "band_gap_eV": 0.0, "magnetic_order": "none"}, "notes_on_the_results": {"notes": ["The bands touch, cross or nearly do, so any gap is under 0.05 eV.", "The band edges aren't followed once the gap has closed, so how far the bands overlap or have crossed is unknown.", "The remaining notes are on the crystal's structure and ground state.", "The crystal lies 5 meV per atom above another structure of this formula, one built by analogy in space group Pbca.", "The ground state's bands, in r²SCAN, touch or overlap only slightly, and that functional can close a real gap."]}, "run_times": {"this_property": ["HSE06 single point with band energies (12 atoms, 5×5×5 k-mesh, bands at 9 k-points): 69 s on 16 vCPUs (AMD EPYC).", "HSE06 single point (12 atoms, 5×5×5 k-mesh): 68 s on 16 vCPUs (Intel Xeon).", "Together these used 37 vCPU-minutes."]}}